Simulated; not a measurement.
{"formula": "Li4Pa3S8", "space_group": "C2", "property": "band gap", "method": {"name": "HSE06, without phonons or spin–orbit coupling", "program": "dft", "known_error": "We have no test on such magnets, and in our tests on four magnetic dioxides of actinides HSE06 missed the measured gap by 0.3 eV on average."}, "notes": ["Whether the gap is direct is judged in the zone of the magnetic cell, which is twice as large as the crystal's primitive cell and folds its bands.", "HSE06 with spin–orbit coupling isn't set up here for magnets.", "Spin–orbit coupling, which is left out, splits a partly filled f shell, and may change this gap markedly.", "The remaining notes are on the crystal's structure and ground state.", "Few compounds of Pa have been made, so a missing competing phase is likelier than usual.", "A partly filled 5f shell has several states in r²SCAN, and a calculation can end in one that is up to 0.1 eV per atom above the lowest, with another gap and another ranking of the magnetic orders. An order of the 5f electrons can distort a crystal far more here than it really does: in our tests it strained a cubic one by 3.5%.", "r²SCAN puts the filled 5f levels of protactinium too high and the empty ones too low, so the real gap may be much wider than r²SCAN's.", "r²SCAN can choose the wrong magnetic order, or give one to a crystal that really has none."], "caution": "The crystal's structure or ground state is in some doubt; see the notes after the results.", "values": {"band_gap_eV": 1.96, "gap_type": "direct", "least_direct_gap_eV": 1.96, "band_gap_with_spin_orbit_eV": null}, "structure": {"cell": {"a": 13.711, "b": 8.069, "c": 8, "beta": 125.26}, "sites": [["Li", "2a", 0, 0, 0], ["Li", "2b", 0, 0.4713, 0.5], ["Li", "4c", 0.136, 0.9331, 0.8711], ["Pa", "2a", 0, 0.4519, 0], ["Pa", "4c", 0.2493, 0.2016, 0.5007], ["S", "4c", 0.0055, 0.2069, 0.2418], ["S", "4c", 0.0074, 0.6892, 0.2505], ["S", "4c", 0.2434, 0.9532, 0.262], ["S", "4c", 0.2458, 0.4508, 0.2605]], "relaxed_in": "r²SCAN", "starting_structure": "a calculated one from the Alexandria database"}, "ground_state": {"method": "r²SCAN", "program": "dft", "energy_above_hull_meV_per_atom": 60, "band_gap_eV": 0.6, "magnetic_order": "antiferromagnetic"}, "notes_on_the_results": {"notes": ["The remaining notes are on the crystal's structure and ground state.", "The crystal's relaxation began in space group R-3m with 15 atoms in the primitive cell, and didn't keep that symmetry.", "The ground state's moments on protactinium are the spins alone, without the orbital moments that spin–orbit coupling brings. The real moments on protactinium, and their order, may be quite different, or they may vanish.", "Against the structure on which the magnetic orders were first compared, the lowest one's relaxation strains the crystal by up to 1.8% and shifts atoms by up to 0.37 Å."]}, "run_times": {"this_property": ["HSE06 single point with band energies, with its SCF unconverged (30 atoms, 12 k-points, bands at 8 k-points, spin-polarised): 65 s on 32 vCPUs (AMD EPYC).", "HSE06 single point with band energies, 2 runs (30 atoms, 12 k-points, bands at 8 k-points, spin-polarised): 9.7 to 18 min each on 32 vCPUs (AMD EPYC).", "PBEsol+U single point, with its SCF unconverged (30 atoms, 4 k-points, spin-polarised): 5.5 min on 4 vCPUs (AMD EPYC).", "PBEsol+U single point, 2 runs (30 atoms, 4 k-points, spin-polarised): 13 s to 7.0 min each on 4 vCPUs (AMD EPYC).", "PBEsol+U search for the lowest filling of the orbitals (30 atoms, 4 k-points, spin-polarised, light settings): 7.4 min on 4 vCPUs (AMD EPYC).", "Together these used 17 vCPU-hours."]}}